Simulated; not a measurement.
{"property": "XPS core-level shifts at a defect", "host": "silicon", "formula": "Si", "space_group": "Fd-3m", "defect": "Sb on a site of Si next to Te on a site of Si", "symbol": "Sb_Si–Te_Si(+1)", "charge": 1, "series": ["Core-level shifts of Sb in silicon", "Core-level shifts of Te in silicon", "Core-level shifts of the host's atoms around a guest on a site of Si next to Te on a site of Si in silicon"], "method": "Every value is calculated by DFT, and not measured, in the plane-wave PAW program VASP 6.6.1. The cell has 216 sites, on a lattice from r²SCAN in our DFT code, with one mean-value k-point, a cutoff of 320 eV and the PAW files Sb_d_GW, Si_GW and Te_GW. The start is the lowest state of this charge in an earlier search of many sites, shapes and spins, in r²SCAN and HSE06. Its relaxation is in the meta-GGA r²SCAN, as a closed shell. That state's bonds, charges and core levels are used to choose at most three atoms, within 5.5 Å of the defect. On that structure, r²SCAN, the screened hybrid HSE06 and the GGA PBEsol give each one's binding energy as the difference of two total energies (ΔSCF), without and with a whole core hole. Its electron leaves the cell, the valence electrons relax, and the atoms and the other core electrons are held. The hole has no spin, and there is no spin–orbit coupling. Such an energy holds a constant of the PAW file, so only its shift is given, from a reference in the same supercell. Our own code aligns each cell with the perfect one by its far atoms' core levels, and takes out the potential of a charged defect's images, as Kumagai and Oba's point charges (Phys. Rev. B 89, 195205) in the crystal's calculated static permittivity. The warm-ups start from neutral atoms' density, which in a charged cell draws a harmless warning from VASP's mixer (BRMIX).", "definitions": "A positive shift is to a higher binding energy. It's that between two peaks of one sample, with one Fermi level, in the limit of few defects. A defect that moves the Fermi level also moves all the peaks together, which isn't counted. A charged defect's own potential is counted, with no screening by free carriers or by a nearby defect of the other sign. The initial-state part is from the Kohn–Sham core level in the ground state, and the screening part is the rest, which is negative where the electrons screen the hole better than at the reference. The final state is the one that an SCF with a closed shell reached, and there are no satellites, widths or intensities. Few atoms lie beside a dilute defect, so a shift doesn't show that its peak could be seen. A small v is a vacancy.", "lab_check": "This method missed its lab check, whose mark was a mean miss of 25%. On 36 shifts of a host's atom with one or two known bonds changed, r²SCAN's mean miss was 0.63 eV, or 56% of the measured shifts' mean size (59% in HSE06 and 52% in PBEsol). Of the 34 that were measured at 0.3 eV or more, it gave 33 the right sign and 1 almost no shift, but it gave the smaller shift of Si–H in silicon the wrong sign. All are lines of O, C, Si, Ge or As, so no metal's line was checked, and none was measured at a lone defect in a bulk crystal. They are of the same bond at a surface, at an interface or in a film, where its strain, screening and charge differ. Our shift was too large in 13 of the 14 where our defect was charged (mostly O–H), and too small in 15 of the 22 where it was neutral. On 6 shifts between two forms of a guest, mostly in heavily doped or implanted samples, r²SCAN's mean miss was 2.55 eV (89%), with every sign right. Most of that miss is from two shifts in SiO₂ between forms of opposite charge, which it made about 2.5 times too large.", "known_error": "In our tests in r²SCAN, a cell about twice as large moved 35 shifts at 16 charged defects by a mean 0.02 eV (1.5% of their mean size) and at most 0.08, and 12 shifts at 6 neutral ones by a mean 0.04 eV (6%) and at most 0.15, at a deep defect in silicon. A cutoff of 600 eV with harder PAW files for the light elements moved 20 shifts by a mean 0.01 eV (0.7%). Like atoms' core levels in the perfect cells differ by up to 0.04 eV, and mostly by under 0.01, so a shift of under 0.1 eV means little. Searching 61 defects again, with three times the random moves, found a lower state at 7 of their 183 stable charges (4%).", "notes": ["With one k-point, atoms that should be alike beside a deep defect in silicon can differ in their places and shifts, and the most shifted of them is the one given. ", "In our tests on a few gas molecules, the frozen core of this PAW file for Si made Si 2p shifts about 10% larger than all-electron ΔSCF's in PySCF with bonds to F or Cl, and about 20% with bonds to O."], "lines": [{"line": "Sb 3d", "atom": "Sb1", "which": "the defect's own Sb", "neighbours_in_r²SCAN": "3 Si at 2.55 Å and 1 Te at 3.27 Å", "against": "the line of Sb_Si(+1) in the same crystal", "shift_eV": {"r²SCAN": -0.9, "HSE06": -0.93, "PBEsol": -0.8}, "agreement_between_methods": "The three methods agree on the sign. They span 0.13 eV, or 15% of their mean size.", "parts_in_r²SCAN_eV": {"initial_state": -0.88, "screening": -0.02}, "alignment_and_images_included_in_r²SCAN_eV": 0.03, "reference_sites_in_r²SCAN": [{"neighbours": "4 Si at 2.56 Å"}]}, {"line": "Te 3d", "atom": "Te2", "which": "the defect's own Te", "neighbours_in_r²SCAN": "6 Si at 2.54 to 3.20 Å and 1 Sb at 3.27 Å", "against": "the line of Te_Si(+2) in the same crystal", "shift_eV": {"r²SCAN": -1.34, "HSE06": -1.37, "PBEsol": -1.18}, "agreement_between_methods": "The three methods agree on the sign. They span 0.19 eV, or 15% of their mean size.", "parts_in_r²SCAN_eV": {"initial_state": -1.27, "screening": -0.07}, "alignment_and_images_included_in_r²SCAN_eV": -0.2, "reference_sites_in_r²SCAN": [{"neighbours": "4 Si at 2.62 Å"}]}, {"line": "Si 2p", "atom": "Si7", "which": "the Si whose bonds the defect changes most, or one of several such, which is on or near a site of its own, 2.5 Å from the nearest part of the defect", "neighbours_in_r²SCAN": "3 Si at 2.34 to 2.36 Å and 1 Te at 2.55 Å", "against": "the line of Si in the perfect crystal", "shift_eV": {"r²SCAN": 0.7, "HSE06": 0.75, "PBEsol": 0.65}, "agreement_between_methods": "The three methods agree on the sign. They span 0.10 eV, or 14% of their mean size.", "parts_in_r²SCAN_eV": {"initial_state": 0.84, "screening": -0.14}, "alignment_and_images_included_in_r²SCAN_eV": 0.27, "reference_sites_in_r²SCAN": [{"neighbours": "4 Si at 2.36 Å"}]}], "structure_in_r²SCAN": {"shape": "One Sb lies on a 4-fold site of Si, with 3 Si at 2.55 Å and 1 Te at 3.27 Å. One Te lies between the sites, with 6 Si at 2.54 to 3.20 Å and 1 Sb at 3.27 Å. A 4-fold site of Si is empty, 2.24 Å from the Sb and 1.04 Å from the Te. Those two atoms are 3.27 Å apart.", "largest_force_eV_per_Å": 0.03, "triplet_above_the_closed_shell_at_this_structure_and_k_point_eV": 0.85, "nearest_and_most_shifted_atoms": {"columns": "atom, x, y and z (Å from the defect's middle), and initial-state shift (eV; Sb 3d, Si 2p and Te 3d) from its own site in the perfect crystal, or for one of the defect's own atoms from its reference", "rows": ["Sb1 1.056 -1.067 -1.056 -0.88", "Te2 -0.825 0.835 0.826 -1.27", "Si3 -1.788 1.792 -1.326 +0.84", "Si4 1.326 1.792 1.788 +0.84", "Si5 -0.274 -2.598 -2.599 +0.36", "Si6 2.599 -2.598 0.274 +0.36", "Si7 -1.788 -1.321 1.788 +0.84", "Si8 2.593 0.276 -2.593 +0.38", "Si9 -3.044 3.045 0.225 +0.31", "Si10 -0.225 3.045 3.045 +0.31", "Si11 -3.047 0.224 3.047 +0.32", "Si12 -1.595 4.329 1.595 +0.30", "Si13 -1.595 1.595 4.331 +0.29", "Si14 -4.331 1.595 1.595 +0.29", "Si15 1.148 -3.888 1.594 +0.28", "Si16 -1.594 -3.888 -1.148 +0.28", "Si17 -2.981 -2.535 0.189 +0.40", "Si18 -0.189 -2.535 2.981 +0.40", "Si19 -2.981 0.192 -2.540 +0.39", "Si20 2.539 2.988 0.189 +0.39", "Si21 -0.188 2.988 -2.539 +0.39"]}, "references": {"Sb_Si(+1)": "One Sb lies on a 4-fold site of Si, with 4 Si at 2.56 Å.", "Te_Si(+2)": "One Te lies on a 4-fold site of Si, with 4 Si at 2.62 Å."}, "primitive_cell_Å": ["0.0000 2.7221 -2.7221", "-2.7221 -2.7221 0.0000", "0.0000 2.7221 2.7221"], "supercell_matrix": [[-3, -6, -3], [-3, 0, 3], [-3, 0, -3]], "nearest_image_Å": 16.3}, "run_times": ["r²SCAN relaxation in VASP, with core levels and a triplet's single point, 3 runs (216 atoms): 792 to 1,178 s each on 16 vCPUs (AMD EPYC, Intel Xeon).", "r²SCAN relaxation of the perfect cell in VASP, with core levels and Bader charges (216 atoms): 466 s on 16 vCPUs (AMD EPYC).", "r²SCAN single point in VASP, and its Bader charges in critic2 (216 atoms): 447 s on 16 vCPUs (Intel Xeon).", "r²SCAN single points without a core hole and with each, in VASP, from a semilocal warm-up, 4 runs (216 atoms): 456 to 920 s each on 16 vCPUs (AMD EPYC, Intel Xeon).", "HSE06 single point without a core hole, in VASP, from a semilocal warm-up, 4 runs (216 atoms): 758 to 2,324 s each on 16 vCPUs (AMD EPYC, Intel Xeon).", "HSE06 single point with a core hole, in VASP, from a semilocal warm-up, 6 runs (216 atoms): 870 to 2,431 s each on 16 vCPUs (AMD EPYC, Intel Xeon).", "PBEsol single points without a core hole and with each, in VASP, from a semilocal warm-up, 4 runs (216 atoms): 297 to 660 s each on 16 vCPUs (AMD EPYC, Intel Xeon).", "PBEsol single point without a core hole, in VASP, from a semilocal warm-up (216 atoms): 156 s on 16 vCPUs (AMD EPYC)."]}